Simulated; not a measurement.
{"material": "amorphous Sb₂₉Ge₂₆Te₂₄Se₂₁", "nominal_atomic_percent": {"Ge": 26.0, "Sb": 29.0, "Se": 21.0, "Te": 24.0}, "how_its_cells_were_made": "A learned potential (a NEP) cooled 6 melts of about 100 atoms (starting temperature 1200 K) at 0.7 K/ps, under 0.3 GPa, and another, PET-MAD, annealed them. VASP, in r²SCAN+rVV10 without spin, then relaxed each glass's atoms and volume at 0 K. The melts were cooled under a load, which was chosen to bring six trial glasses near their measured densities. So fast a quench leaves more disorder than a real glass has, and the composition may really crystallise or unmix.", "cell": "Number 4 of 6. One cell's values scatter about the glass's.", "atoms_in_the_cell": {"Ge": 27, "Sb": 30, "Se": 22, "Te": 25}, "structure": {"method": "A learned potential's quench, last relaxed in r²SCAN+rVV10 by our DFT code.", "cubic_cell_side_angstrom": 14.665, "positions_angstrom": {"Ge": [[12.91, 13.31, 11.82], [4.13, 3.36, 4.99], [14.4, 12.32, 8.23], [7.67, 10.22, 3.76], [1.4, 13.46, 1.99], [9.78, 10.59, 12.3], [1.69, 6.33, 2.96], [4.91, 4.56, 1.5], [12.17, 6.37, 6.1], [9.38, 11.9, 3.14], [2.25, 7.79, 10.49], [0.43, 9.65, 11.05], [5.15, 11.57, 8.9], [10.49, 7.7, 2.8], [9.3, 2.58, 14.12], [4.77, 5.47, 9.56], [8.69, 4.77, 0.62], [8.41, 12.36, 6.48], [7.12, 4.76, 2.61], [9.44, 0.92, 3.51], [0.7, 13.65, 5.44], [4.78, 7.97, 3.45], [7.28, 12.46, 9.7], [6.3, 8.76, 11.49], [7.59, 2.64, 3.77], [11.8, 7.98, 12.79], [2.93, 4.14, 2.99]], "Sb": [[6.31, 1.08, 7.37], [5.4, 3.05, 13.95], [12.4, 4.57, 2.73], [11.77, 9.45, 8.65], [5.14, 10.6, 3.04], [2.74, 2.4, 7.05], [2.4, 4.61, 13.99], [8.26, 12.34, 13.7], [13.99, 3.78, 8.74], [13.19, 11.01, 3.79], [10.68, 2.17, 10.25], [1.16, 2.19, 2.42], [8.71, 5.57, 11.39], [0.96, 4.66, 6.52], [14.33, 2.09, 12.42], [1.98, 7.3, 0.46], [8.01, 9.6, 6.4], [12.98, 6.25, 9.76], [11.49, 14.09, 0.82], [14.17, 10.6, 14.42], [8.03, 3.22, 6.38], [4.1, 12.13, 12.85], [3.21, 1.29, 0.01], [1.59, 3.93, 11.23], [8.67, 14.31, 8.4], [11.14, 3.92, 7.96], [4.57, 2.75, 9.3], [4.22, 11.92, 5.48], [4.79, 7.18, 0.91], [6.9, 6.67, 4.51]], "Se": [[2.97, 6.66, 8.44], [2.64, 14.18, 4.19], [13.33, 8.16, 0.11], [4.32, 10.07, 10.56], [10.75, 2.02, 1.62], [5.51, 4.94, 6.12], [1.82, 10.21, 13.13], [7.21, 1.49, 0.25], [13.39, 0.66, 10.38], [2.68, 7.78, 4.59], [12.04, 12.02, 8.38], [8.54, 13.77, 1.93], [10.76, 6.1, 0.82], [10.42, 12.63, 5.14], [0.92, 11.9, 10.23], [9.5, 8.66, 13.57], [0.72, 11.34, 6.24], [5.35, 1.72, 3.69], [7.3, 5.93, 13.6], [5.33, 10.01, 7.03], [8.11, 8.31, 2.34], [12.16, 10.35, 11.87]], "Te": [[4.24, 6.64, 11.97], [11.23, 10.71, 1.67], [7.14, 6.57, 9.15], [14.11, 2.88, 4.75], [6.05, 10.26, 13.93], [0.21, 6.35, 11.84], [13.83, 6.91, 3.69], [14.51, 3.85, 0.5], [13.44, 13.87, 3.63], [14.34, 8.31, 8.1], [6.54, 13.49, 4.97], [14.64, 0.19, 7.64], [6.59, 13.76, 11.91], [3.77, 13.6, 8.39], [2.44, 0.56, 12.12], [10.64, 1.75, 6.21], [14.08, 14.01, 14.26], [7.99, 2.9, 11.09], [4.21, 13.4, 0.85], [11.05, 8.89, 5.92], [10.24, 5.33, 4.47], [10.44, 14.39, 12.88], [11.93, 3.98, 12.05], [1.0, 10.63, 2.27], [8.6, 10.22, 9.95]]}}, "density": {"method": "The volume that VASP's r²SCAN+rVV10 gave after the learned potential's quench.", "known_error": "It was about 4% under the measured density in 32 chalcogenide glasses and films.", "g_per_cm3": 5.55}, "thermal_conductivity": {"method": "Calculated by the harmonic theory of Allen and Feldman, in r²SCAN+rVV10 without spin, by our plane-wave PAW DFT code. That relaxed the cell's atoms again at its volume, to 0.003 eV/Å, and found its force constants by perturbation theory, at 300 eV and Γ. They were interpolated to 4×4×4 wavevectors, with the long-ranged forces of the Born charges. A mode's diffusivity sums its couplings to the others by the heat flux, and we gave that sum's delta function a Gaussian's standard deviation of 0.32 meV, which is four spacings of the lower half of the modes. The modes have Bose–Einstein statistics, and the structure is frozen at every temperature. Anharmonicity, the long free paths of sound waves, any electrons' heat and a film's interfaces are left out.", "known_error": "It usually reads low, and it failed its check on changes. For about 35 chalcogenide glasses and films at room temperature, it gave a median of about 0.75 of the measured value, and 0.6 to 1.15 for eight in ten. Most bulk selenides read about 0.7, as did Ge₂Sb₂Te₅, the best-measured film, while one laboratory's films and two Te-rich glasses mostly read high. It followed the changes among bulk Ge–Ga–Se glasses, but among like tellurides it did worse than assuming none. Other temperatures are unchecked, and many such glasses soften or crystallise below 600 K.", "at_300_k_w_per_m_k": 0.168, "along_x_y_and_z_at_300_k_w_per_m_k": [0.184, 0.16, 0.162], "by_temperature_w_per_m_k": {"100 K": 0.156, "150 K": 0.163, "200 K": 0.166, "250 K": 0.168, "300 K": 0.168, "400 K": 0.169, "500 K": 0.17, "600 K": 0.17}}, "dielectric_response": {"method": "Perturbation theory in r²SCAN+rVV10 by our DFT code, on one shifted k-point, with the ions' part from the harmonic modes at Γ. One soft mode can dominate that part in a cell.", "known_error": "These weren't checked against measurements, and defect levels in a quenched cell's gap can inflate them. In 99 chalcogenide cells the electronic constant was a median 6% above that of a method in VASP, and the static one 9%. In this cell, the program warned that the k-points may be too few for this response.", "electronic_dielectric_constant": 19.9, "static_dielectric_constant": 42.0, "mean_born_charges_e": {"Ge": 1.97, "Sb": 1.99, "Se": -2.66, "Te": -2.17}}, "run_times": ["r²SCAN+rVV10 relaxation, perturbation theory with a field and Allen–Feldman sums in our DFT code (104 atoms): 1,197 s on 16 vCPUs (AMD EPYC)."]}